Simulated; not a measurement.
{"formula": "PbGaNpCl6", "space_group": "P-31c", "property": "electric field gradients and quadrupole couplings", "method": {"name": "r²SCAN+U (U = 1 eV on Np)", "program": "dft", "known_error": "In our tests on 74 crystals, none a known magnet or with a U, 83 quadrupole couplings lay typically 10% from the measured ones, but small ones can be far off, and in four salts with nearly degenerate d orbitals Fe's Mössbauer splittings were mostly 1.6 to 3 times too large."}, "notes": ["The gradients are for atoms at rest. Vzz is the tensor's principal value of largest size. A coupling is the size of eQVzz/h, for the isotope's tabulated quadrupole moment Q (Stone, IAEA, INDC(NDS)-0833, 2021).", "Spin–orbit coupling is left out, which can move the gradients at and beside Pb and Np. In our tests it moved some heavy elements' by next to nothing, and Bi's in Bi₂Se₃ by over half.", "We haven't compared a gradient at Pb with measurement, so the known error doesn't cover it.", "The gradients are those of the magnetic state, whose order, uneven filling of the orbitals or slight distortion can give a site a gradient or an asymmetry that the structure's symmetry forbids. Where it makes a site's atoms differ, the largest is given. An NQR line leaves out the hyperfine field of that order, which would split it.", "The remaining notes are on the crystal's structure and ground state.", "The ground state's moments on neptunium are the spins alone, without the orbital moments that spin–orbit coupling brings. The real moments on neptunium, and their order, may be quite different, or they may vanish.", "With spin–orbit coupling a gap in r²SCAN+U is usually too narrow, so it needn't be nearer the real one than the gap without.", "r²SCAN+U can choose the wrong magnetic order, or give one to a crystal that really has none."], "caution": "The crystal's structure or ground state is in some doubt; see the notes after the results.", "values": {"sites": {"Pb": {"Vzz_1e21_V_per_m2": 4.85, "asymmetry": 0.0}, "Ga": {"Vzz_1e21_V_per_m2": 0.48, "asymmetry": 0.0, "isotope": "69Ga", "quadrupole_coupling_size_MHz": 1.98, "highest_NQR_line_MHz": 0.988}, "Np": {"Vzz_1e21_V_per_m2": null}, "Cl": {"Vzz_1e21_V_per_m2": -5.45, "asymmetry": 0.47, "Vzz_axis": "at 79° to its shortest bond (to Np)", "isotope": "35Cl", "quadrupole_coupling_size_MHz": 10.8, "highest_NQR_line_MHz": 5.58}}}, "structure": {"cell": {"a": 7.328, "c": 12.612}, "sites": [["Pb", "2c", "1/3", "2/3", 0.25], ["Ga", "2b", 0, 0, 0], ["Np", "2d", "2/3", "1/3", 0.25], ["Cl", "12i", 0.0148, 0.3618, 0.6269]], "relaxed_in": "r²SCAN+U (U = 1 eV on Np)", "starting_structure": "a calculated one from the Alexandria database"}, "ground_state": {"method": "r²SCAN+U", "program": "dft", "energy_above_hull_meV_per_atom": 106, "magnetic_order": "ferromagnetic", "kind_of_order_is_decided_in_this_method": false}, "notes_on_the_results": {"notes": ["In 10²¹ V/m², Vzz comes out as +1.16 (asymmetry 0.00) at Np. That isn't given as a value, since the f shell may be partly filled, and this calculation can't be relied on for which of its orbitals are filled.", "By Löwdin's projections, Cl's p orbital along the axis of Vzz holds 1.89 electrons, and the two across it 1.77 each on average. These counts move charge from anions to cations, so they compare only between sites with like neighbours, and to about 0.03 electron. In our tests an imbalance of under 0.2 electron followed the gradient poorly.", "The remaining notes are on the crystal's structure and ground state.", "The magnetic order is undecided, since the lowest states are too close to rank with confidence. The spins lie 7.3 Å or more apart and hardly couple, so they would be paramagnetic at all but the lowest temperatures.", "The gap depends on the order: in r²SCAN+U and on the same k-points, another state, with opposed spins and no net moment, has a gap that is 0.07 eV wider.", "The electrons with a U may settle in several states, and this is the lowest that a search found in this cell."]}, "run_times": {"this_property": ["r²SCAN+U single point with electric field gradients (18 atoms, 75 k-points, spin-polarised): 22 s on 16 vCPUs (Intel Xeon).", "r²SCAN+U single point (18 atoms, 75 k-points, spin-polarised): 36 s on 16 vCPUs (Intel Xeon).", "Together these used 15 vCPU-minutes."]}}